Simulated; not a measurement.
{"formula": "NdIrGe", "space_group": "Pnma", "property": "electron–phonon coupling and superconductivity", "method": {"name": "Harmonic phonons and their coupling to the electrons by linear response in r²SCAN, without spin–orbit coupling, and then the isotropic Eliashberg equations, with an assumed μ* of 0.13, the conventional value (arXiv:cond-mat/9604124), which we take at the phonons' root mean square energy", "program": "our DFT code", "known_error": "In our tests on 39 superconductors it gave 0.3 to 5.5 times the measured transition temperature, and typically 1.3 times, on 20 its λ was typically 1.5 times the value inferred from experiment, and a few metals that hardly superconduct, or don't, got transitions of up to 12 K, but no crystal in those tests has 4f moments."}, "notes": ["The mesh of phonons stands for a supercell 12 Å wide. The electrons' smearing of 0.4 eV, with which the phonons were calculated, can hide a weak charge-density wave. For the sums over the Fermi surface, the phonons and their coupling were interpolated onto a much denser mesh.", "With an eighth of the points on the mesh for the Fermi surface, λ comes out within 1%, and the transition within 0.1 K. The full mesh's density of states is within 3% of the converged one. The phonons' own mesh wasn't refined. At q = (0, 0, 0.5), q = (0, 0.5, 0.5), q = (0.5, 0, 0.5) and q = (0.5, 0.5, 0.5) in the reciprocal axes of the cell that is given, where a distortion would double the primitive cell, the phonons are merely interpolated, so an instability there could be missed.", "The 4f moments of Nd, which would break the pairs and could remove any transition, are left out. Spin–orbit coupling is left out, which may matter with Ir.", "Our own script gets the gap at 0 K, which is Δ and not 2Δ, from the isotropic transition by Mitrović's fit, the coherence length from that gap, and the penetration depth from λ and the plasma energy, as means over directions for a crystal without defects.", "The remaining notes are on the crystal's structure and ground state.", "Nd is calculated as trivalent, with its 4f electrons held in the core, so their moment and levels are left out. Its PAW file is pslibrary's, regenerated with an added f projector that was set by agreement with VASP.", "The ground state's values with spin–orbit coupling are our DFT code's without it, plus the changes that VASP finds in r²SCAN, since our DFT code can't add it with our PAW files that hold 4f electrons in the core."], "caution": "The crystal's structure or ground state is in some doubt; see the notes after the results.", "structure": {"cell": {"a": 7.203, "b": 4.456, "c": 7.498}, "sites": [["Nd", "4c", 0.0164, 0.25, 0.1959], ["Ir", "4c", 0.3036, 0.25, 0.9094], ["Ge", "4c", 0.1779, 0.25, 0.585]], "relaxed_in": "r²SCAN", "starting_structure": "a calculated one from the Materials Project"}, "values": {"electron_phonon_coupling_lambda": 0.63, "lambda_by_the_element_that_moves": {"Nd": 0.2, "Ir": 0.31, "Ge": 0.12}, "three_lowest_branches_share_of_lambda_percent": 23, "most_strongly_coupled_share_of_the_zone_that_gives_half_of_lambda_percent": 46, "superconducting_temperature_without_4f_moments_K": 2.0, "superconducting_temperature_at_other_mu_star_without_4f_moments_K": {"0.10": 2.9, "0.16": 1.3}, "superconducting_temperature_anisotropic_without_4f_moments_K": 2.1, "superconducting_temperature_by_mcmillans_formula_without_4f_moments_K": 2.2, "superconducting_temperature_by_allen_and_dynes_formula_without_4f_moments_K": 2.3, "superconducting_gap_without_4f_moments_meV": 0.31, "gap_spread_without_4f_moments_percent": 26, "london_penetration_depth_without_4f_moments_nm": 68, "coherence_length_without_4f_moments_nm": 180, "sommerfeld_coefficient_with_phonon_enhancement_mJ_per_K2_per_mol_of_formula_units": 6.3, "states_of_both_spins_at_fermi_level_per_eV_per_atom": 0.55, "plasma_energy_eV": 3.7, "root_mean_square_fermi_speed_1e6_m_per_s": 0.44, "coupling_weighted_logarithmic_mean_phonon_energy_meV": 10, "coupling_weighted_root_mean_square_phonon_energy_meV": 12, "lambda_times_mean_square_phonon_energy_meV2": 95, "phonon_energy_below_which_half_of_lambda_lies_meV": 9.9, "highest_phonon_energy_meV": 26}, "ground_state": {"method": "r²SCAN", "program": "our DFT code", "energy_above_hull_meV_per_atom": 11, "magnetic_order_without_4f_moments": "none"}, "notes_on_the_results": {"notes": ["The anisotropic transition temperature is from equations that let the gap vary over the Fermi surface, and follow the density of states away from the Fermi level. At a quarter of that temperature, the middle 90% of the states at the Fermi level have gaps of 0.27 to 0.36 meV, a spread of 26% of their mean.", "The remaining notes are on the crystal's structure and ground state.", "Learned potentials relaxed some other structures of this formula and put them higher, and DFT didn't calculate them, so one may still be lower."]}, "run_times": {"this_property": ["Our DFT code, r²SCAN single point (12 atoms, 54 k-points): 13 s on 4 vCPUs (AMD EPYC).", "Our DFT code, r²SCAN single point (12 atoms, 400 k-points): 17 s on 16 vCPUs (Intel Xeon).", "Our DFT code, r²SCAN relaxation (12 atoms, 160 k-points, 2 steps): 9 s on 16 vCPUs (AMD EPYC).", "Our DFT code, r²SCAN DFPT electron–phonon coupling with its ground state, Boltzmann resistivity and Eliashberg equations (12 atoms, 216 k-points, 8-point q-mesh, 4,096-point fine k- and q-mesh): 75 min on 60 vCPUs (Intel Xeon).", "Together these used 75 vCPU-hours."]}}